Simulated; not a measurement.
{"formula": "BaSrPd", "space_group": "C2/m", "property": "electric field gradients and quadrupole couplings", "method": {"name": "r²SCAN+rVV10", "program": "our DFT code", "known_error": "In our tests on 74 crystals, 83 quadrupole couplings of various elements lay typically 10% from the measured ones, and within 25% four times in five, though small ones can be far off."}, "notes": ["The gradients are for atoms at rest. Vzz is the tensor's principal value of largest size. A coupling is the size of eQVzz/h, for the isotope's tabulated quadrupole moment Q (Stone, IAEA, INDC(NDS)-0833, 2021).", "The gradient at Pd is what is left of large parts that cancel. In our repeats of gradients over 0.3 × 10²¹ V/m² that passed our other checks, our DFT code's and VASP's sizes differed by over a quarter at 3 of 36 sites of Pd and 12 of 55 of Pt."], "caution": "Some of these results are doubtful; see the notes after them.", "structure": {"cell": {"a": 16.576, "b": 4.446, "c": 7.737, "beta": 118.17}, "sites": [["Ba", "4i", 0.1296, 0, 0.2979], ["Sr", "4i", 0.3614, 0, 0.1968], ["Pd", "4i", 0.2507, 0, 0.7509]], "relaxed_in": "r²SCAN+rVV10", "starting_structure": "a calculated one from the Alexandria database"}, "values": {"sites": {"Ba": {"Vzz_1e21_V_per_m2": -1.51, "asymmetry": 0.09, "Vzz_axis": "at 73° to its shortest bond (to Pd)", "isotope": "137Ba", "quadrupole_coupling_size_MHz": 8.62, "highest_NQR_line_MHz": 4.32}, "Sr": {"Vzz_1e21_V_per_m2": 0.28, "asymmetry": 0.36, "isotope": "87Sr", "quadrupole_coupling_size_MHz": 2.05, "highest_NQR_line_MHz": 0.337}, "Pd": {"Vzz_1e21_V_per_m2": -0.62, "asymmetry": 0.34, "isotope": "105Pd", "quadrupole_coupling_size_MHz": 9.87, "highest_NQR_line_MHz": 2.89}}}, "ground_state": {"method": "r²SCAN+rVV10", "program": "our DFT code", "energy_above_hull_meV_per_atom": 36, "magnetic_order": "none"}, "notes_on_the_results": {"notes": ["At Sr and Pd, a coarser mesh of k-points may change the gradient by up to a quarter, or by 0.04 × 10²¹ V/m² where it is small."]}, "run_times": {"this_property": ["Our DFT code, r²SCAN+rVV10 single point with electric field gradients, 2 runs (6 atoms): 17 s (784 k-points) and 26 s (1,620 k-points) on 16 vCPUs (Intel Xeon)."]}}